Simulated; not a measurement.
{"formula": "CdZn3Se4", "space_group": "P-43m", "property": "Raman spectrum", "method": {"name": "harmonic modes at Γ, from force constants, Born charges and Raman tensors by perturbation theory in r²SCAN, with Placzek's formula for a powder's areas at 532 nm and 300 K, off resonance", "program": "The DFT code, with our own scripts for the modes, their symmetries and their areas", "known_error": "In our tests on 40 insulators, half of 110 measured Raman lines were met within 1.4%, and nine in ten within 7%; the line of largest area was the one that is measured strongest in 8 of 10 crystals (whose spectra we took from memory), and no efficiency was set against a measured one."}, "notes": ["Strongest means of largest area. Widths aren't calculated, and a narrow line may stand taller.", "Only a few kinds of bond are examined in naming a mode's motion, so it may also stretch others.", "The remaining notes are on the crystal's structure and ground state.", "The gap in r²SCAN is typically 20 to 30% too narrow, by our tests."], "caution": "Some of these results are doubtful; see the notes after them.", "values": {"lines_allowed_by_symmetry": 6, "strongest_line_cm-1": 56, "strongest_line_percent_of_area": 74, "strongest_line_efficiency_1e-9_per_cm_per_sr": 240, "total_efficiency_1e-9_per_cm_per_sr": 320, "lines": [{"frequency_cm-1": 56, "symmetry": "T2", "area_percent_of_strongest": 100, "kinetic_energy_and_motion": "Cd 41%, Se 33%, Zn 26%"}, {"frequency_cm-1": 180, "symmetry": "T2", "area_percent_of_strongest": "<1", "kinetic_energy_and_motion": "Zn 42%, Cd 35%, Se 23%; stretches Cd–Se"}, {"frequency_cm-1": 186, "symmetry": "E", "area_percent_of_strongest": "<1", "kinetic_energy_and_motion": "Se 100%"}, {"frequency_cm-1": 194, "symmetry": "A1", "area_percent_of_strongest": 21, "kinetic_energy_and_motion": "Se 100%; stretches Cd–Se"}, {"frequency_cm-1": 194, "symmetry": "T2", "area_percent_of_strongest": 7, "kinetic_energy_and_motion": "Zn 65%, Se 34%; stretches Zn–Se"}, {"frequency_cm-1": 206, "symmetry": "T2", "area_percent_of_strongest": 8, "kinetic_energy_and_motion": "Se 59%, Zn 36%; stretches Zn–Se"}], "optical_modes_by_where_symmetry_allows_them": {"Raman": "A1 + E", "Raman and infrared": "4T2", "neither Raman nor infrared": "2T1"}, "mean_electronic_permittivity": 6.46}, "structure": {"cell": {"a": 5.783}, "sites": [["Cd", "1a", 0, 0, 0], ["Zn", "3c", 0, 0.5, 0.5], ["Se", "4e", 0.2615, 0.2615, 0.2615]], "relaxed_in": "r²SCAN", "starting_structure": "a calculated one from the Materials Project"}, "ground_state": {"method": "r²SCAN", "program": "dft", "energy_above_hull_meV_per_atom": 14, "magnetic_order": "none"}, "notes_on_the_results": {"notes": ["With a least direct gap of only 1.57 eV in r²SCAN, the Raman strengths are rough, and in our test a gap of 1.2 eV gave ZnO the wrong strongest line. They grow fast as a gap narrows, so any error in the gap shows in them, and a laser of 2.33 eV that is near the real gap, or above it, gives other strengths, by resonance.", "Polar modes are given at their transverse frequencies, with only the Raman area that is scattered within about 15 cm⁻¹ of those. Their longitudinal and oblique waves scatter at other frequencies, up to 237 cm⁻¹, and are left out of the lines, the total and the shares.", "A separate calculation of its harmonic spectrum, by frozen waves, found no imaginary mode at its own wavevectors.", "The remaining notes are on the crystal's structure and ground state.", "Learned potentials relaxed some other structures of this formula and put them higher, and DFT didn't calculate them, so one may still be lower."]}, "run_times": {"this_property": ["r²SCAN DFPT Γ-point phonons, permittivity and Born charges with their ground state (8 atoms, 5×5×5 k-mesh, 7×7×7 k-mesh for the density and further k-points of its own for the field's response): 54 s on 16 vCPUs (Intel Xeon).", "r²SCAN DFPT Raman tensors and χ⁽²⁾ with their ground state (8 atoms, 4×4×4 k-mesh, 7×7×7 k-mesh for the density and further k-points of its own for the field's response): 5.4 min on 16 vCPUs (AMD EPYC).", "Together these used 1.7 vCPU-hours."]}}